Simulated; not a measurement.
{"formula": "Na2OsO4", "space_group": "P-62m", "property": "surface energy and band edges", "of": {"face": "(1 0 -1 0)", "termination": "O, with O at 0.21 Å and NaOs at 1.04 Å beneath it as cut"}, "method": {"name": "r²SCAN on a slab, with HSE06 for the band edges that are marked so", "program": "dft", "known_error": "In our tests on ten faces, ionisation energies were on average 0.4 eV off in HSE06 and 0.8 in r²SCAN, and up to 1.1 and 1.7 too low (MgO), and seven faces' affinities 0.3 and 0.4 eV off on average, and up to 0.9 and 1.2; the surface energy is untested."}, "notes": ["The band edges given are the crystal's own.", "The surface stress is rough: in our test on one face of a metal, it went from 0.8 to 1.9 N/m with the mesh and the thickness.", "The cut breaks 26.7 Na–O (2.26 to 2.77 Å) bonds per nm², for the two new faces together.", "The slab is bare and stoichiometric. A learned potential (PET-OMat) chose its cut and starting positions, from which r²SCAN relaxed it, with its middle held. A reconstruction may have been missed.", "The values leave out spin–orbit coupling.", "The remaining notes are on the crystal's structure and ground state.", "A real form can lie above another if it is made at high pressure or temperature. DFT can also misrank two forms, as r²SCAN puts rutile above anatase, and hcp Co above bcc."], "caution": "Some of these results are doubtful; see the notes after them.", "values": {"surface_energy_J_per_m2": 0.49, "ionisation_energy_eV": 5.46, "electron_affinity_eV": 4.94, "ionisation_energy_hse06_eV": 6.69, "electron_affinity_hse06_eV": 4.92, "work_function_eV": 5.05, "gap_at_face_eV": 0.0, "tensile_surface_stress_averaged_over_directions_N_per_m": 0.6, "outer_atoms_move_out_from_slab_middle_A": {"O": -0.11}}, "structure": {"cell": {"a": 9.495, "c": 3.159}, "sites": [["Na", "1a", 0, 0, 0], ["Na", "2d", "1/3", "2/3", 0.5], ["Na", "3g", 0.3049, 0, 0.5], ["Os", "3f", 0.6703, 0, 0], ["O", "3g", 0.5425, 0, 0.5], ["O", "3g", 0.8064, 0, 0.5], ["O", "6j", 0.2159, 0.4325, 0]], "relaxed_in": "r²SCAN", "starting_structure": "a calculated one from the Materials Project", "slab": {"atoms": 63, "thickness_A": 24.7, "surface_cell": {"a": 3.16, "b": 9.49, "gamma": 90.0}}}, "ground_state": {"method": "r²SCAN", "program": "dft", "energy_above_hull_meV_per_atom": 10, "magnetic_order": "none"}, "notes_on_the_results": {"notes": ["The face has states of its own at the Fermi level. Moments or a larger reconstruction could open a gap and lower the energy.", "The band edges in HSE06 rest on its gap for the crystal, of 1.77 eV. In our tests on eight semiconductors of Ru or Ir, HSE06's gaps were 0.3 eV wider than measured on average, and r²SCAN's were the nearer in six.", "HSE06 was run on a mesh that is coarse for a slab with no gap, so its band edges are less sure.", "The remaining notes are on the crystal's structure and ground state.", "The crystal lies 10 meV per atom above another structure of this formula, one built by analogy with a form of Na₂UO₄, in space group Pba2.", "At its size, the gap in r²SCAN is typically 20 to 40% too narrow, by our tests, and can be under half the real one."]}, "run_times": {"this_property": ["The learned potential PET-OMat, first guess at the structure, which DFT may not use (21 atoms): 10 s on 4 vCPUs (AMD EPYC).", "The learned potential PET-OMat, screening and relaxations of candidate slabs, 3 runs (at most 128 atoms): from 2.0 min (1 face) to 7.9 min (9 faces) on 16 vCPUs (AMD EPYC), summing to 16 min.", "r²SCAN relaxation in a fixed cell, 7 runs (cell with vacuum): from 37 s (63 atoms, 21 k-points, 5 steps) to 11 min (126 atoms, 24 k-points, 6 steps) on 16 vCPUs (Intel Xeon), summing to 21 min.", "r²SCAN single point, 13 runs: from 20 s (21 atoms, 1,134 k-points) to 9.8 min (126 atoms, 54 k-points, cell with vacuum) on 16 vCPUs, summing to 41 min.", "r²SCAN single point, 5 runs: from 38 s (42 atoms, 12 k-points, cell with vacuum) to 77 s (21 atoms, 198 k-points) on 4 vCPUs (Intel Xeon), summing to 4.5 min.", "r²SCAN single point with band energies, 3 runs (cell with vacuum): from 82 s (63 atoms, 27 k-points, bands at 23 k-points) to 11 min (126 atoms, 54 k-points, bands at 16 k-points) on 16 vCPUs (Intel Xeon), summing to 16 min.", "r²SCAN single point with band energies (21 atoms, 81 k-points, bands at 1 k-point): 23 s on 4 vCPUs (Intel Xeon).", "HSE06 single point with band energies (21 atoms, 81 k-points, bands at 2 k-points): 35 s on 16 vCPUs (AMD EPYC).", "HSE06 single point, 3 runs (cell with vacuum): from 51 s (42 atoms, 12 k-points) to 5.8 min (84 atoms, 7 k-points) on 16 vCPUs, summing to 7.6 min.", "Together these used 27 vCPU-hours.", "These runs were for 3 cuts of its faces together."]}}